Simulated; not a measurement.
{"formula": "YAsO4", "space_group": "I4_1/amd", "property": "relaxed structure and ground state", "method": {"name": "r²SCAN+D4", "program": "dft", "in_general": "The crystal is relaxed with density functional theory in a plane-wave PAW code, using r²SCAN+D4, with spin. That is r²SCAN, a meta-GGA functional, with the D4 correction for dispersion forces. DFT starts from a learned potential's guess (PET-MAD or PET-OMat) where that lies near the starting structure, and from the starting structure too where the guess goes far. A few collinear magnetic orders are tried wherever a moment survives, and the relaxation keeps the starting symmetry unless such an order lowers it. All this is at 0 K, for perfectly ordered crystals, without zero-point energy, spin–orbit coupling or a Hubbard U. D4 adds an attraction between pairs of atoms, whose strength goes by their elements, their numbers of neighbours and their estimated charges, and a term for triples. For many elements the pairs' strength can change abruptly with the number of neighbours, which put steps of up to 40 meV per atom in the energies of their measured crystals as we scaled the cells. Such steps turned up with Be, Na, Mg, K, Ca, Cr, Mn, Fe, Co, Ni, Rb, Sr, Tc, Ru, Pd, In, Sn, Cs, Ba, Eu, Re, Os, Tl and Pb, though seldom with some of them. Smaller ones, of up to about 7 meV per atom, also turned up with some of the other elements, most often Mo and W."}, "values": {"volume_Å3_per_atom": 13.01, "density_g_per_cm3": 4.85, "formation_energy_eV_per_atom": -2.668, "band_gap_eV": 4.91, "least_direct_gap_eV": 4.91, "magnetic_order": "none"}, "structure": {"origin_choice": 2, "cell": {"a": 7.046, "c": 6.288}, "sites": [["Y", "4a", 0, 0.75, 0.125], ["As", "4b", 0, 0.25, 0.375], ["O", "16h", 0, 0.0682, 0.2008]], "relaxed_in": "r²SCAN+D4", "starting_structure": "a calculated one from the Materials Project", "before_relaxation": {"space_group": "I4_1/amd", "origin_choice": 2, "cell": {"a": 7.068, "c": 6.311}, "sites": [["Y", "4a", 0, 0.75, 0.125], ["As", "4b", 0, 0.25, 0.375], ["O", "16h", 0, 0.0682, 0.2]]}}, "notes_on_the_results": {"notes": ["Relaxed YAsO₄: space group I4_1/amd, 12 atoms in the primitive cell, 13.01 Å³ per atom, 4.85 g/cm³", "Neighbours: Y has 8 O (4 at 2.29 and 4 at 2.42 Å). As has 4 O at 1.69 Å [AsO₄ tetrahedron, angles 99 to 115°]. O has 1 As at 1.69 Å and 2 Y at 2.29 and 2.42 Å. The shortest Y–Y distance is 3.86 Å.", "Formation energy: −2.668 eV per atom, from hcp Y (space group P6_3/mmc, ferromagnetic in r²SCAN+D4, unlike the real metal; the moments lower it by about 40 meV per atom), grey As (space group R-3m) and O₂ molecules.", "Magnetism: no moments survive from a start with parallel spins.", "Band gap (r²SCAN+D4): 4.91 eV, direct, at Γ."]}, "run_times": {"this_calculation": ["r²SCAN+D4 single point, 2 runs (12 atoms): 6 s (256 k-points) and 7 s (4×4×4 k-mesh, spin-polarised) on 4 vCPUs (AMD EPYC).", "r²SCAN+D4 relaxation (12 atoms, 4×4×4 k-mesh, 6 steps): 6 s on 4 vCPUs (AMD EPYC).", "r²SCAN+D4 single point with band energies, 3 runs (12 atoms, 4×4×4 k-mesh): from 4 s (bands at 9 k-points) to 6 s (bands at 60 k-points) on 4 vCPUs (AMD EPYC), summing to 14 s.", "Together these used 2.2 vCPU-minutes."]}}